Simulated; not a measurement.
{"title": "Selective deposition: a molecule's loss from a full layer of BuSH [butanethiol] on amorphous WO₃ with 4.1 OH per nm² (a model of tungsten's native oxide), by H₂ [hydrogen]", "notation": "A star marks what is bound to the surface. Where an atom or a bond is called the face's, it may be the layer's.", "scope": "Only a few sorts of loss were searched, and “the by-product” is whatever leaves the layer. No other isomer of what leaves was searched.", "series": [{"series": "Selective deposition: a molecule's loss from a layer of BuSH [butanethiol] on each surface, by H₂ [hydrogen]", "what_changes": "the surface"}, {"series": "Selective deposition: a molecule's loss from a layer of each inhibitor on amorphous WO₃ with 4.1 OH per nm² (a model of tungsten's native oxide), by H₂ [hydrogen]", "what_changes": "the inhibitor"}, {"series": "Selective deposition: a molecule's loss from a layer of BuSH [butanethiol] on amorphous WO₃ with 4.1 OH per nm² (a model of tungsten's native oxide), by each co-reactant", "what_changes": "the co-reactant"}], "method": {"slab": "The slab is a free film of fixed area, which a learned potential quenched from the melt, gave three split water molecules on top, and annealed. r²SCAN+rVV10 then relaxed it, and found no lower form in three anneals of 2 ps from 700 K. Its lower part is held, and its back is bare. It carries a layer of C₄H₉S from BuSH, held by S–W bonds, in place of some of the face's OH (BuSH + OH* → C₄H₉S* + H₂O), with 6 in the cell, or 4.1 per nm². Learned potentials proposed that packing, and it's full by our own criterion. For each sort of loss up to three molecules were tried, from the half that the potential finds better held (or the nearest pairs, for a disulfide), and the easiest is given. A weaker one may go sooner, and the last ones later. For this record DFT relaxed all but the 41 held atoms of the slab's 177 (W₂₄C₂₄H₅₄S₆O₆₉), in a periodic cell of 13.00 by 13.00 Å at 120° (1.46 nm²) that is 32.5 Å high.", "dft": "Plane-wave PAW DFT, with a cutoff of 540 eV (around which the plane waves fade out), the Γ point alone, Gaussian smearing of 0.01 eV and a dipole correction. Each gas is one molecule in a box, at the same cutoff. Structures were converged on r²SCAN+rVV10's own forces, to 0.03 eV/Å unless a doubt says otherwise, by our optimiser, in which a learned potential only chooses the next point. Each energy is then a single point with a search for lower electronic states, magnetic ones included. The values in HSE06-D3(BJ), optB88-vdW and rev-vdW-DF2 are such single points on r²SCAN+rVV10's structures, and not those methods' own minima or saddles. ωB97M-V was run only where r²SCAN+rVV10 gives the slab a gap of over 1.2 eV in all the states concerned.", "search_for_poses": "The bound state is the lowest unreacted one that the searches for reactions met, so only places near the reacting sites were tried.", "search_for_reactions": "The sorts of reaction were chosen by rule, from the molecule's groups and the face's sites. Each was searched with the potential PET-MAD (PET-MAD-S 1.6, learned from r²SCAN without spin), with D3(BJ) added, from many docked starts at a few sites of each kind, by climbing from half-made bonds and by driving them. DFT followed the likeliest paths of the likeliest sorts, going by their tops and by how firmly their products are held. A product is its own path's, and a lower one may lie at another site. A saddle has a negative curvature in DFT, and was followed down on both sides. No barrier was searched for between the gas, the bound state and a path's own start. A lower path, or another reaction altogether, may exist.", "warnings": "The optimiser's points go through the program's interface for dynamics, which can warn of a trajectory's energy whenever the search jumps to an unrelated structure. A real change of electronic state at a given structure shows against its single point, and is then listed as a doubt.", "states": "All of these are r²SCAN+rVV10's, unless a key names another method. An atom's number is its place in the cell, and a bonded neighbour is any atom within about 1.3 times the sum of the covalent radii, which at a saddle can be a mere contact. Energies count from the surface before the step, with any arriving gas far away. An imaginary wavenumber is from DFT's curvature along a direction that the optimiser's model gave, so its size is a lower limit. A slab's gap and edges are those of the whole thin slab at its k-points, surface states and underside included, so they aren't the material's own. Where a molecule has no bound empty level, its LUMO is a state of its box. The dipole is the whole cell's, and is positive where its positive end is on top. Lists of vibrations hold the other atoms still, and so can give a smaller imaginary one. Positions are those of the molecule and the atoms that hold it, with the vacuum along +z."}, "known_errors": ["This method's transition states missed our check against measurements: r²SCAN+rVV10 put 18 of 19, mostly of small molecules on silicon and metals, lower against the gas than experiments do, and was off by 0.38 eV on average (76% of their mean size, or 3.7 decades in a rate at 250 °C), and rev-vdW-DF2 by 0.30 eV (59%). A second check judged r²SCAN+rVV10's mean errors by pass marks that we fixed beforehand. Its measurements are mostly of small molecules, and its desorptions mostly of weakly bound ones, near 200 K. The 55 free-energy barriers to desorption from metals were 22% off, mostly too high, which passes, but is no better than guessing one value for all (rev-vdW-DF2 was 30% off, mostly too low, and misses). Without Au and Ag r²SCAN+rVV10's error is 32%, which would miss. The 31 on bare oxides and graphite were 18% off, which passes (rev-vdW-DF2 was 29% off, and misses). The 20 prefactors of desorption were 1.5 decades off, mostly too high, which only just passes, but is no better than guessing one value for all. The 16 free-energy barriers to a first reaction on metals were 26% off, mostly too low, which misses (rev-vdW-DF2 was 26% off, mostly too low, and misses). The 14 free-energy barriers to a layer's decomposition on metals were 51% off, mostly too high, which misses, and is no better than guessing one value for all (rev-vdW-DF2 was 50% off, and misses). The worst was four times too high, in a perfect layer that left its fragments no free site, and 3 more layers gave no value. The 10 chances that a precursor reacts at a collision were 4.2 decades off, too high in 8, which misses, and is no better than guessing one value for all (rev-vdW-DF2 was 4.0 decades off, too high in 8, and misses). About half of those references are our estimates from the dose that saturates a face, whereas the calculation is for its best site. The 12 chances that H₂ or CH₄ reacts at a collision with a metal were 1.6 decades off, too high in 12, which passes (rev-vdW-DF2 was 1.0 decades off, too high in 10, and passes). The 43 full layers' densities were 27% off, which misses. On metals the outcome was right for 42 of 43 molecules that react on heating, and 18 of 27 that leave whole, which misses. Another 5 of its slowest cases hadn't ended. No rate was checked for a precursor of Mo, Ru or Hf, on a native oxide, or for any precursor on a layer.", "Outside the rates, energies are electronic ones, extrapolated to no smearing, with no zero-point, thermal or entropy terms and no spin–orbit coupling. They hold for this slab and coverage, and the slab's size wasn't varied for this case.", "The layer is one small, perfect patch, and its neighbours' rearranging adds noise to every energy. A molecule beside a gap, a step or an earlier loss may go much sooner. One that has made further bonds to the face or to its neighbours, which this layer leaves out, may go much later.", "These are calculated steps on ideal slabs, and no forecast of whether or where a film grows, even where the methods agree. A rule that we built on such steps called 22 of 50 published cases of selective deposition rightly (44%), where always saying “no selectivity” gets 25."], "doubts": ["This is one patch of 1.5 nm² of one glass, whose sites differ from each other and from other patches'. All of its W is W(VI), where a real native oxide has lower oxides and the metal beneath it, which can take or give electrons.", "Some of these results are doubtful; see the notes after them."], "reactions": [{"sort": "the group's replacement by the co-reactant", "equation": "C₄H₉S* + H₂ → BuSH + H*", "reacting_bonds": {"where_the_path's_search_began": "at a W atom bonded to five O and one S, for the second molecule that was tried", "bonds_to_form": ["H179–S140", "H178–W70"], "bonds_to_break": ["H178–H179"], "bonds_free_to_break_or_stay": ["S140–W70"]}, "outcome": "One saddle was found on the path.", "values": [{"quantity": "energy of the highest saddle, from the reactants apart", "eV": {"r²SCAN+rVV10": 1.39, "HSE06-D3(BJ)": 1.28, "optB88-vdW": 1.45, "rev-vdW-DF2": 1.41}, "agreement": "The slab's 4 methods with dispersion agree on the sign, and span 0.17 eV, or 12% of r²SCAN+rVV10's value."}, {"quantity": "largest rise to a saddle on the path itself", "definition": "The energy of the saddle less that of the adsorbed complex. The path itself starts 0.17 eV above the latter, and no barrier between those two was calculated.", "eV": {"r²SCAN+rVV10": 1.34, "HSE06-D3(BJ)": 1.34, "optB88-vdW": 1.46, "rev-vdW-DF2": 1.39}, "agreement": "The slab's 4 methods with dispersion span 0.12 eV, or 9% of r²SCAN+rVV10's value."}, {"quantity": "reaction energy with all the products on the surface, from the reactants apart", "eV": {"r²SCAN+rVV10": 0.71, "HSE06-D3(BJ)": 0.48, "optB88-vdW": 0.81, "rev-vdW-DF2": 0.79}, "agreement": "The slab's 4 methods with dispersion agree on the sign, and span 0.33 eV, or 46% of r²SCAN+rVV10's value."}, {"quantity": "reaction energy with the by-product in the gas, from the reactants apart", "eV": {"r²SCAN+rVV10": 1.29, "HSE06-D3(BJ)": 1.2, "optB88-vdW": 1.53, "rev-vdW-DF2": 1.28}, "agreement": "The slab's 4 methods with dispersion agree on the sign, and span 0.33 eV, or 26% of r²SCAN+rVV10's value."}, {"quantity": "desorption energy of the by-product, which includes the surface's relaxation afterwards, with no barrier searched for", "eV": {"r²SCAN+rVV10": 0.59, "HSE06-D3(BJ)": 0.72, "optB88-vdW": 0.72, "rev-vdW-DF2": 0.49}, "agreement": "The slab's 4 methods with dispersion agree on the sign, and span 0.23 eV, or 39% of r²SCAN+rVV10's value."}], "notes": ["HSE06-D3(BJ)'s values are less sure, since the program warned of the surface before the step, the saddle, the path's end, the adsorbed complex and the surface after the step (dispersion reference change)."], "states": [{"state": "the path's start", "is": "a minimum", "energy_eV": 0.21, "lengths_Å": {"H179–S140": 4.8, "H178–W70": 5.32, "H178–H179": 0.74, "S140–W70": 2.38}, "other_bonds_since_the_reactants": "W54–O76 parted"}, {"state": "the saddle", "is": "a saddle", "energy_eV": 1.39, "lengths_Å": {"H179–S140": 1.68, "H178–W70": 1.84, "H178–H179": 0.93, "S140–W70": 2.7}, "angles_deg": {"H178–H179–S140": 159, "W70–S140–H179": 48, "H179–H178–W70": 86, "S140–W70–H178": 66}, "imaginary_wavenumber_per_cm": 237, "bonded_neighbours_Å": {"W70": "O37 1.82, O7 1.83, O87 1.96, O76 1.97, O6 2.11, H178 1.84, H179 2.01, S140 2.70", "S140": "H179 1.68, C139 1.82, W70 2.70", "H178": "H179 0.93, W70 1.84", "H179": "H178 0.93, S140 1.68, W70 2.01"}, "bader_charges_e": {"W70": 2.92, "S140": -0.29, "H178": -0.18, "H179": 0.16}, "gap_eV": {"r²SCAN+rVV10": 1.11, "HSE06-D3(BJ)": 1.8}, "dipole_e_Å": 1.32, "other_bonds_since_the_reactants": "W54–O76 parted"}, {"state": "the path's end", "is": "a minimum", "energy_eV": 0.71, "lengths_Å": {"H179–S140": 1.37, "H178–W70": 1.67, "H178–H179": 2.04, "S140–W70": 2.64}, "bonded_neighbours_Å": {"W70": "H178 1.67, O37 1.77, O76 1.94, O87 1.96, O7 2.00, O6 2.16, S140 2.64", "S140": "H179 1.37, C139 1.83, W70 2.64", "H178": "W70 1.67", "H179": "S140 1.37"}, "bader_charges_e": {"W70": 2.79, "S140": -0.02, "H178": -0.19, "H179": 0.07}, "gap_eV": {"r²SCAN+rVV10": 1.39, "HSE06-D3(BJ)": 2.1}, "dipole_e_Å": 1.54, "other_bonds_since_the_reactants": "W54–O76 parted"}, {"state": "the surface after the step", "is": "a minimum", "lengths_Å": {"H178–W70": 1.73}, "bonded_neighbours_Å": {"W70": "H178 1.73, O37 1.74, O7 1.83, O87 1.92, O76 2.00, O6 2.14", "H178": "W70 1.73"}, "bader_charges_e": {"W70": 2.96, "H178": -0.34}, "gap_eV": {"r²SCAN+rVV10": 1.36, "HSE06-D3(BJ)": 2.05}, "band_edges_from_the_vacuum_eV": {"r²SCAN+rVV10": {"highest_filled": -5.68, "lowest_empty": -4.32}, "HSE06-D3(BJ)": {"highest_filled": -6.15, "lowest_empty": -4.1}}, "dipole_e_Å": 1.22, "other_bonds_since_the_reactants": "W54–O76 parted"}, {"state": "the leaving gas", "is": "a molecule of C₄H₁₀S", "lengths_Å": {"H179–S140": 1.34}, "bonded_neighbours_Å": {"S140": "H179 1.34, C139 1.82", "H179": "S140 1.34"}, "bader_charges_e": {"S140": 0.0, "H179": -0.06}, "homo_lumo_gap_eV": {"r²SCAN+rVV10": 5.44, "HSE06-D3(BJ)": 5.82}}], "vibrations_at_its_top": {"method": "r²SCAN+rVV10, harmonic, with imaginary wavenumbers written as negative", "moving_atoms": "C4H11OS", "zero_point_energy_less_the_reactants_eV": 0.12, "wavenumbers_per_cm": [3103, 3086, 3081, 3058, 3051, 3026, 3018, 3007, 3002, 2149, 1498, 1493, 1492, 1478, 1472, 1440, 1397, 1365, 1357, 1312, 1292, 1247, 1215, 1199, 1114, 1079, 1068, 984, 963, 918, 880, 782, 747, 737, 715, 602, 437, 391, 333, 307, 286, 248, 221, 169, 139, 117, 111, 89, 58, 30, -165]}, "positions_Å": {"the saddle": "W70 10.21 3.67 14.72; C136 11.30 2.70 21.34; C137 10.72 1.91 20.17; C138 10.22 2.78 19.02; C139 11.36 3.48 18.29; S140 10.85 4.76 17.10; H141 12.20 3.25 21.05; H142 10.58 3.43 21.71; H143 11.57 2.05 22.16; H144 9.88 1.30 20.53; H145 11.46 1.20 19.79; H146 9.67 2.16 18.30; H147 9.52 3.53 19.40; H148 12.00 2.76 17.79; H149 12.00 4.03 18.98; H178 8.93 3.44 16.02; H179 9.48 3.95 16.57", "the surface after the step": "O6 12.30 4.06 14.65; O7 9.68 5.42 14.55; O37 8.66 2.85 14.53; W70 10.20 3.67 14.60; O76 10.96 1.85 14.92; O87 10.70 3.68 12.75; H178 10.56 3.89 16.28"}}], "rates": {"about": "Rates are by transition-state theory, from each named method's energies on r²SCAN+rVV10's structures, with a value for each temperature. The spread is the range of the methods' logarithms. rev-vdW-DF2 and optB88-vdW are close kin, so their agreement shows little. Gases are ideal, with their translation, rigid rotation, symmetry number and spin. Calculated vibrations are r²SCAN+rVV10's harmonic ones, of the whole molecule and of the surface's light atoms that it engages. A small imaginary one counts as real, and any under 50 cm⁻¹ is raised to that. Every site is taken to cover 0.2 nm², to match the calculated one, to ignore its neighbours and to trap each molecule that strikes it while it's empty. Desorption follows from that by detailed balance. “At once” marks a constant over kT/h, about 10¹³ s⁻¹, where this theory fails and no spread is given. A reaction's rate is how fast an unreacted site is converted for good, if that were its only reaction. A layer's group that leaves as a molecule counts as lost only once it's in the gas. The rate includes the wait for a molecule, so it can't exceed the collisions, and methods that all reach that limit may still differ on the barrier. Tunnelling, other conformers and a weakly bound molecule's free gliding are left out, so the spread isn't the whole error. These are single steps on an ideal face, and not rates of growth.", "celsius": [150, 250, 350, 450], "gas_pressure_Pa": 10, "log10_collisions_with_a_site_per_second": [5.3, 5.2, 5.2, 5.1], "reactions": [{"equation": "C₄H₉S* + H₂ → BuSH + H*", "vibrations": "calculated", "log10_reverse_rate_constant_per_second": {"r²SCAN+rVV10": [5.8, 7.2, 8.1, 8.8], "rev-vdW-DF2": [6.5, 7.7, 8.6, 9.2], "optB88-vdW": [6.2, 7.5, 8.4, 9.1], "HSE06-D3(BJ)": [4.3, 6.0, 7.1, 7.9], "spread": [2.2, 1.7, 1.5, 1.3]}, "desorption_of_its_by_product": {"log10_rate_constant_per_second": {"r²SCAN+rVV10": ["at once", "at once", "at once", "at once"], "rev-vdW-DF2": ["at once", "at once", "at once", "at once"], "optB88-vdW": [11.5, 12.8, "at once", "at once"], "HSE06-D3(BJ)": [11.5, 12.8, "at once", "at once"]}}, "log10_chance_that_a_colliding_molecule_reacts_before_it_leaves": {"r²SCAN+rVV10": [-19.9, -16.6, -14.4, -12.7], "rev-vdW-DF2": [-20.2, -16.9, -14.6, -12.9], "optB88-vdW": [-20.7, -17.3, -14.9, -13.2], "HSE06-D3(BJ)": [-18.7, -15.6, -13.5, -12.0], "spread": [2.0, 1.7, 1.4, 1.2]}, "log10_rate_per_site_per_second": {"r²SCAN+rVV10": [-14.7, -11.4, -9.2, -7.6], "rev-vdW-DF2": [-15.0, -11.7, -9.4, -7.8], "optB88-vdW": [-15.5, -12.1, -9.7, -8.1], "HSE06-D3(BJ)": [-13.4, -10.4, -8.4, -6.9], "spread": [2.1, 1.7, 1.3, 1.2]}}]}, "notes_on_the_results": {"doubts": ["The layer is crowded, in that its weakest molecule gains 0.5 eV less than a lone one in r²SCAN+rVV10. Any one molecule's loss can relieve that, so a fast loss may only thin the layer.", "No bound state of the whole molecule was found.", "D3's coefficients for W switch near these structures, by a step of about 0.13 eV for each such atom, so HSE06-D3(BJ)'s values are less sure."]}, "run_times": ["r²SCAN+rVV10 relaxation, with the learned potential PET-MAD choosing the steps, 6 runs (164 to 179 atoms): 168 to 696 s each on 16 vCPUs (AMD EPYC, Intel Xeon).", "r²SCAN+rVV10 single point, with a search for lower electronic states, 9 runs (164 to 179 atoms): 195 to 646 s each on 16 vCPUs (AMD EPYC, Intel Xeon).", "r²SCAN+rVV10 relaxation of a molecule in the DFT code, with the learned potential PET-MAD choosing the steps, 2 runs (2 to 15 atoms): 13 to 24 s each on 8 vCPUs (AMD EPYC).", "r²SCAN+rVV10 single point of a molecule in the DFT code, with a search for lower electronic states, 2 runs (2 to 15 atoms): 18 to 22 s each on 8 vCPUs (AMD EPYC).", "search for the step's paths with the learned potential PET-MAD and D3(BJ) (179 atoms): 6,050 s on 32 vCPUs (Intel Xeon).", "r²SCAN+rVV10 search for saddles and their ends in the DFT code, with the learned potential PET-MAD choosing the steps (179 atoms): 1,783 s on 16 vCPUs (AMD EPYC).", "anneals by molecular dynamics, and relaxations with a learned potential, and not DFT (164 atoms): 15 s on one shared H100.", "rev-vdW-DF2 single point of a molecule in the DFT code, with a search for lower electronic states, 2 runs (2 to 15 atoms): 10 to 52 s each on 8 vCPUs (AMD EPYC, Intel Xeon).", "optB88-vdW single point of a molecule in the DFT code, with a search for lower electronic states, 2 runs (2 to 15 atoms): 10 to 52 s each on 8 vCPUs (AMD EPYC, Intel Xeon).", "HSE06-D3(BJ) single point of a molecule in the DFT code, with a search for lower electronic states, 2 runs (2 to 15 atoms): 9 to 70 s each on 8 vCPUs (AMD EPYC, Intel Xeon).", "rev-vdW-DF2 single point, with a search for lower electronic states (177 atoms): 72 s on 16 vCPUs (AMD EPYC).", "optB88-vdW single point, with a search for lower electronic states (177 atoms): 70 s on 16 vCPUs (AMD EPYC).", "HSE06-D3(BJ) single point, with a search for lower electronic states (177 atoms): 27 s on one H100.", "rev-vdW-DF2 single points on 4 structures in the DFT code, with a search for lower electronic states (179 atoms): 343 s on 16 vCPUs (AMD EPYC).", "optB88-vdW single points on 4 structures in the DFT code, with a search for lower electronic states (179 atoms): 558 s on 16 vCPUs (Intel Xeon).", "HSE06-D3(BJ) single points on 4 structures in the DFT code, with a search for lower electronic states (179 atoms): 1,668 s on 16 vCPUs (AMD EPYC).", "r²SCAN+rVV10 force constants by finite differences in the DFT code, 10 runs (164 to 179 atoms): 443 to 3,278 s each on 16 vCPUs (AMD EPYC, Intel Xeon).", "r²SCAN+rVV10 force constants by finite differences in the DFT code, 2 runs (2 to 15 atoms): 25 to 1,261 s each on 8 vCPUs (AMD EPYC, Intel Xeon)."]}